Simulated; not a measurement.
{"formula": "Sr2MgNi3As4", "space_group": "P-4m2", "property": "plasma frequency and Fermi velocity", "method": {"name": "r²SCAN", "program": "The DFT code and BoltzTraP2 26.3.1", "known_error": "In our tests on 28 metals, its plasma frequencies missed the measured ones by 13% in the median and were mostly too high, most of all in the magnets Fe and FeSn, at 1.7 and 2.6 times the measured."}, "notes": ["BoltzTraP2 interpolated the bands from 720 irreducible k-points. The sums over the Fermi surface are at 300 K, without spin–orbit coupling. The plasma frequency is Drude's, unscreened. All electrons are taken to have one mean free path λ, which isn't calculated. Correlations that make electrons heavier are left out."], "structure": {"cell": {"a": 4.266, "c": 10.111}, "sites": [["Sr", "2g", 0, 0.5, 0.2633], ["Mg", "1a", 0, 0, 0], ["Ni", "1b", 0.5, 0.5, 0], ["Ni", "2g", 0, 0.5, 0.6087], ["As", "1c", 0.5, 0.5, 0.5], ["As", "1d", 0, 0, 0.5], ["As", "2g", 0, 0.5, 0.8533]], "relaxed_in": "r²SCAN", "starting_structure": "a calculated one from the Alexandria database"}, "values": {"plasma_frequency_eV": 3.32, "rms_fermi_velocity_1e5_m_per_s": 4.48, "resistivity_times_mean_free_path_1e-16_ohm_m2": 20.8, "lowest_plasma_frequency_eV": 2.18, "highest_plasma_frequency_eV": 3.77, "resistivity_times_mean_free_path_along_best_axis_1e-16_ohm_m2": 16.3, "resistivity_times_mean_free_path_along_worst_axis_1e-16_ohm_m2": 45.7}, "ground_state": {"method": "r²SCAN", "program": "dft", "energy_above_hull_meV_per_atom": 80, "magnetic_order": "none"}, "notes_on_the_results": {"notes": ["The plasma frequency is 3.77 eV in the ab plane and 2.18 along c, with a root mean square of 3.32. On their own k-mesh, these sums have 0.39 states per eV and atom at the Fermi level.", "The resistivity times λ is 16.3 × 10⁻¹⁶ Ω m² in the ab plane and 45.7 along c, with a harmonic mean of 20.8."]}, "run_times": {"this_property": ["r²SCAN single point with band energies (10 atoms, 256 k-points, bands at 50 k-points): 30 s on 4 vCPUs (AMD EPYC).", "r²SCAN single point with band energies, 6 runs (10 atoms, 256 k-points): from 16 s (bands at 126 k-points) to 34 s (bands at 320 k-points) on 16 vCPUs (AMD EPYC), summing to 2.7 min.", "BoltzTraP2, band interpolation and Boltzmann transport, 4 runs (10 atoms, 7 bands): from 4 s (50 irreducible k-points) to 8 s (720 irreducible k-points) on 4 vCPUs (AMD EPYC), summing to 22 s.", "Together these used 46 vCPU-minutes."]}}